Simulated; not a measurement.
{"formula": "Th7Ru3", "space_group": "P6_3mc", "property": "electric field gradients and quadrupole couplings", "method": {"name": "r²SCAN", "program": "dft", "known_error": "In our tests on 74 crystals, 83 quadrupole couplings of various elements lay typically 10% from the measured ones, and within 25% four times in five, though small ones can be far off."}, "notes": ["The gradients are for atoms at rest. Vzz is the tensor's principal value of largest size. A coupling is the size of eQVzz/h, for the isotope's tabulated quadrupole moment Q (Stone, IAEA, INDC(NDS)-0833, 2021). A site's number counts its element's sites in the structure's order.", "Spin–orbit coupling is left out, which can move the gradients at and beside Th. In our tests it moved some heavy elements' by next to nothing, and Bi's in Bi₂Se₃ by over half.", "We haven't compared a gradient at Th1, Th2 and Th3 with measurement, so the known error doesn't cover it."], "caution": "Some of these results are doubtful; see the notes after them.", "values": {"sites": {"Th1": {"Vzz_1e21_V_per_m2": -19.7, "asymmetry": 0.0, "isotope": "229Th", "quadrupole_coupling_size_MHz": 1481, "highest_NQR_line_MHz": 444}, "Th2": {"Vzz_1e21_V_per_m2": -23.9, "asymmetry": 0.23, "isotope": "229Th", "quadrupole_coupling_size_MHz": 1800, "highest_NQR_line_MHz": 534}, "Th3": {"Vzz_1e21_V_per_m2": 11.5, "asymmetry": 0.17, "isotope": "229Th", "quadrupole_coupling_size_MHz": 866, "highest_NQR_line_MHz": 258}, "Ru": {"Vzz_1e21_V_per_m2": 9.79, "asymmetry": 0.95, "Vzz_axis": "at 46° to its shortest bond (to Th)", "isotope": "101Ru", "quadrupole_coupling_size_MHz": 109, "highest_NQR_line_MHz": 29.0}}}, "structure": {"cell": {"a": 9.904, "c": 6.376}, "sites": [["Th", "2b", "1/3", "2/3", 0], ["Th", "6c", 0.1253, 0.8747, 0.2179], ["Th", "6c", 0.4595, 0.5405, 0.5134], ["Ru", "6c", 0.1856, 0.8144, 0.7556]], "relaxed_in": "r²SCAN", "starting_structure": "a calculated one from the Materials Project"}, "ground_state": {"method": "r²SCAN", "program": "dft", "energy_above_hull_meV_per_atom": 0, "magnetic_order": "none"}, "notes_on_the_results": {"notes": ["By Löwdin's projections, Ru's d orbitals hold 7.41 electrons, and dxy + dx²−y² − (dxz + dyz)/2 − dz² is −0.01, with z along the axis of Vzz. These counts move charge from anions to cations, so they compare only between sites with like neighbours, and to about 0.03 electron. A positive imbalance makes Vzz more positive, but uneven p orbitals, which aren't counted, often outweigh it.", "At Th1, Th2 and Th3, a coarser mesh of k-points may change the gradient by up to a quarter, or by 0.04 × 10²¹ V/m² where it is small.", "Where the asymmetry is near 1, Vzz's sign and axis say little.", "The remaining notes are on the crystal's structure and ground state.", "Learned potentials relaxed some other structures of this formula and put them higher, and DFT didn't calculate them, so one may still be lower."]}, "run_times": {"this_property": ["r²SCAN single point with electric field gradients, 2 runs (20 atoms): 24 s (200 k-points) and 49 s (490 k-points) on 16 vCPUs (AMD EPYC).", "r²SCAN single point (20 atoms, 200 k-points): 34 s on 16 vCPUs (AMD EPYC).", "Together these used 29 vCPU-minutes."]}}